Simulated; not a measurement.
{"formula": "CsTmS2", "space_group": "R-3m", "property": "point defect", "of": {"defect": "Cl on S's site"}, "method": {"name": "r²SCAN+rVV10 supercell at one k-point, searched from several starting structures in PBEsol, corrected for its size, and set against HSE06's band edges", "program": "VASP 6.6.1, with our DFT code for the band edges and the permittivity, and pydefect 0.10.1 for the correction"}, "notes": ["Charges from +1 to −1 were calculated, in a supercell of 48 atoms whose images lie 11.5 Å apart. There, at one mean-value k-point, away from Γ, VASP relaxed nine defect structures with PBEsol, and then, with r²SCAN+rVV10, the best at each charge that the defect held. A relaxation stops, often at its first step in the second functional, once it is predicted to gain under 4 meV more in the first or 8 meV in the second, and that gain is counted. One that runs out of steps may have up to 50 meV left. The size correction (after Kumagai and Oba) uses a static permittivity of 8.8 to 12.7 by axis.", "The competing phases have Tm only as trivalent, so a real phase with another valence could raise the defect's least cost.", "The remaining notes are on the crystal's structure and ground state.", "Tm is calculated as trivalent, with its 4f electrons held in the core, so their moment and levels are left out. Its PAW file is pslibrary's, regenerated with an added f projector that was set by agreement with VASP.", "Tm's empty 4f level may really lie below the conduction band, and narrow the gap.", "The gap in r²SCAN+rVV10 is usually too narrow, unless a real 4f level lies inside it."], "caution": "Some of these results are doubtful; see the notes after them.", "structure": {"cell": {"a": 3.995, "c": 23.999}, "sites": [["Cs", "3a", 0, 0, 0], ["Tm", "3b", 0, 0, 0.5], ["S", "6c", 0, 0, 0.2269]], "relaxed_in": "r²SCAN+rVV10", "starting_structure": "a calculated one from the Materials Project"}, "values": {"host_band_gap_eV": 3.0, "stable_charges": [1, 0], "transition_levels": [{"charges": "+1/0", "above_valence_band_eV": 2.95, "below_conduction_band_eV": 0.05, "kind": "shallow donor"}], "formation_energy_with_fermi_level_at_valence_band_top_eV": {"+1": -1.9, "0": 1.06}, "formation_energy_with_fermi_level_in_mid_gap_eV": -0.4, "growth_for_these_energies": {"favours_the_defect": "most", "chemical_potentials_from_elements_at_0_K_eV": {"Cl": -4.09, "S": -3.58}, "in_equilibrium_with": ["solid CsCl from the Materials Project", "solid TmS from the Materials Project"]}}, "ground_state": {"method": "r²SCAN+rVV10", "program": "our DFT code", "energy_above_hull_meV_per_atom": 0, "magnetic_order_without_4f_moments": "none"}, "notes_on_the_results": {"notes": ["Aligned by the mean electrostatic potential, HSE06's valence-band top lies 0.37 eV below r²SCAN+rVV10's, and its conduction-band bottom 0.23 eV above r²SCAN+rVV10's, whose gap is 2.40 eV with the supercell's settings. The 4f electrons of Tm are held in the core, so any band edge, level or trapping that they would bring is left out. Unless it is said below, a deep level stays put while those edges move, so its depth changes by that edge's shift.", "The level (+1/0) is shallow: no deeper state of its electron was found by a search that began in PBEsol, and a hydrogen-like model with a calculated band mass of 0.44 free-electron masses binds it by roughly 0.048 eV.", "At a charge of +1, it has 3 Tm at 2.87 Å and 3 Cs at 3.51 Å, where S had 3 Tm at 2.72 Å and 3 Cs at 3.44 Å.", "At a charge of −1 the extra electrons spread widely from each of the search's usual starting structures that settled in PBEsol, whose conduction band lies too low. So three distorted starting structures were relaxed again at a k-point where that band lies 0.38 eV higher. None gave a settled structure with those electrons localised in the gap. A DX centre isn't ruled out.", "Cl₂ is taken as no richer than at 1000 K and 1 bar, and all else is at 0 K. With the Fermi level less than 1.90 eV above the valence-band top its energy is below zero, so it would form until it had pushed the Fermi level back.", "Only the nearest neighbours are listed, so longer bonds may be left out. HSE06 often makes so wide a gap too narrow, by a few tenths of an eV or, in the widest, by over 2 eV, so levels may lie further from one edge or both than is given, and one just inside the true gap may be missed. The edges' error also passes into the formation energies of charged states, and of those with a shallow or localised carrier.", "Another form of this crystal is 2 meV per atom lower, so this one may be unstable to a distortion that this supercell can't hold."], "on_the_method": {"known_error": "Twenty donors' levels were 0.15 eV from measured ones on average, but the seven deeper than 0.1 eV were 0.4 off and the worst 1.4; formation energies were 0.5 eV off for Schottky and Frenkel pairs, nearly all in halides, and a like calculation of neutral oxygen vacancies was 0.8 eV off."}}, "run_times": {"this_property": ["Our DFT code, r²SCAN single point, 2 runs (4 atoms): 5 s (100 k-points) and 6 s (392 k-points) on 4 vCPUs (AMD EPYC).", "Our DFT code, r²SCAN single point with band energies, 3 runs (4 atoms): from 6 s (100 k-points, bands at 13 k-points) to 7 s (100 k-points, bands at 60 k-points) on 4 vCPUs (AMD EPYC), summing to 19 s.", "Our DFT code, HSE06 single point with band energies (4 atoms, 100 k-points, bands at 1 k-point): 16 s on 16 vCPUs (AMD EPYC).", "Our DFT code, r²SCAN DFPT Γ-point phonons, permittivity and Born charges with their ground state (4 atoms, 100 k-points, 240-point k-mesh for the field's response in a reduced basis, 1,600-point k-mesh for the sum of the electric susceptibility): 3.3 min on 4 vCPUs (AMD EPYC).", "pydefect, finite-size charge corrections, 8 runs: 2 s each on 4 vCPUs (AMD EPYC), summing to 16 s.", "Its runs, timed or not, include those on the perfect crystal, and any on an element, but not those behind its hull of competing phases."]}}